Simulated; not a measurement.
{"formula": "C20H18I2N2O6Pd", "space_group": "P-1", "property": "Bader charges", "method": {"name": "r²SCAN+rVV10, with Bader's analysis of the density", "program": "our DFT code", "known_error": "In our tests on over 100 crystals, our DFT code's and VASP's mean charges of an element differed by 0.01 e in the median, and by about 0.3 e at most, in perchlorates, where our DFT code's match a calculation with all the electrons."}, "notes": ["Sites are numbered by element in the order of the structure's list, and are given only where an element's atoms differ by 0.05 e or more.", "A Bader charge is not an oxidation state: in a salt it's usually smaller, and in an alloy it also counts how the atoms share the space.", "Our own script averages the atoms' charges, and gives any maximum of the density on a bond between two like atoms of a non-metal or metalloid to those atoms.", "The values leave out spin–orbit coupling.", "The remaining notes are on the crystal's structure and ground state.", "In a crystal of molecules, the gap in r²SCAN+rVV10 was typically 35 to 45% narrower than by G₀W₀ in our tests.", "With spin–orbit coupling a gap in r²SCAN+rVV10 is usually too narrow, so it needn't be nearer the real one than the gap without."], "structure": {"cell": {"a": 4.9, "b": 9.584, "c": 13.37, "alpha": 68.46, "beta": 77.71, "gamma": 80.51}, "sites": [["N", "2i", 0.3212, 0.1028, 0.1335], ["H", "2i", 0.1246, 0.4511, 0.5753], ["H", "2i", 0.1653, 0.578, 0.8234], ["H", "2i", 0.2056, 0.3875, 0.3708], ["H", "2i", 0.2592, 0.6635, 0.414], ["H", "2i", 0.2992, 0.9984, 0.5636], ["H", "2i", 0.2808, 0.2687, 0.5781], ["H", "2i", 0.4448, 0.6459, 0.9314], ["H", "2i", 0.4075, 0.9361, 0.3303], ["H", "2i", 0.5149, 0.6257, 0.3074], ["Pd", "1a", 0, 0, 0], ["C", "2i", 0.0539, 0.7481, 0.6196], ["C", "2i", 0.2183, 0.7847, 0.6867], ["C", "2i", 0.2006, 0.0659, 0.0828], ["C", "2i", 0.2566, 0.6846, 0.7904], ["C", "2i", 0.3369, 0.9218, 0.6432], ["C", "2i", 0.3189, 0.3866, 0.5529], ["C", "2i", 0.4129, 0.7209, 0.8507], ["C", "2i", 0.4513, 0.5945, 0.3955], ["C", "2i", 0.4937, 0.9596, 0.7025], ["C", "2i", 0.4715, 0.1413, 0.1937], ["O", "2i", 0.0541, 0.8179, 0.5229], ["O", "2i", 0.0939, 0.3687, 0.3234], ["O", "2i", 0.3969, 0.4387, 0.4364], ["I", "2i", 0.0577, 0.7255, 0.1392]], "relaxed_in": "r²SCAN+rVV10", "starting_structure": "a measured one from the Crystallography Open Database"}, "values": {"mean_charges_e": {"N": -1.57, "H": 0.14, "Pd": 0.44, "C": 0.4, "O": -1.2, "I": -0.31}, "charges_of_unlike_sites_e": {"H1": 0.03, "H2": 0.1, "H3": 0.65, "H4": 0.06, "H5": 0.12, "H6": 0.07, "H7": 0.09, "H8": 0.1, "H9": 0.07, "C1": 1.68, "C2": -0.01, "C3": 0.96, "C4": 0.0, "C5": -0.01, "C6": 0.46, "C7": 0.02, "C8": 0.44, "C9": 0.01, "C10": 0.41, "O1": -1.24, "O2": -1.23, "O3": -1.12}, "mean_basin_volumes_Å3": {"N": 17.6, "H": 5.8, "Pd": 20.7, "C": 9.6, "O": 15.3, "I": 52.8}}, "ground_state": {"method": "r²SCAN+rVV10", "program": "our DFT code", "energy_above_hull_meV_per_atom": 264, "magnetic_order": "none"}, "notes_on_the_results": {"notes": ["The basins leave out 3% of the cell, where the density is under 0.001 electrons per bohr³.", "The remaining notes are on the crystal's structure and ground state.", "Its volume ends 8% smaller than in the measured structure from which it began. The calculation leaves out thermal and zero-point expansion."]}, "run_times": {"this_property": ["Our DFT code, r²SCAN+rVV10 single point with Bader charges (49 atoms, 84 k-points): 32 s on 16 vCPUs (AMD EPYC)."]}}